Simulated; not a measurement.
{"formula": "CuGeO3", "space_group": "R-3", "property": "vacancy", "of": {"defect": "Ge vacancy", "ends_as": "Cu on Ge's site beside a vacancy of Cu", "charge": 0}, "method": {"name": "r²SCAN supercell, relaxed in a fixed cell", "program": "dft", "known_error": "In 25 pure metals the vacancy's energy was 0.3 eV from the measured one on average and up to 1.1 eV off, and five vacancies other than O's in compounds with a gap were 0.2 to 1.1 eV too low; no alloy or metallic compound was checked, and of magnetic compounds only two oxides, whose O vacancies were 0.3 and 0.9 eV too high."}, "notes": ["Those differ slightly, which adds to the error of any difference between the runs, and can by itself fail a check.", "It is in an antiferromagnetic supercell of 60 atoms that repeats every 10.1 Å.", "In the compound the chemical potential of Ge is at most its element's, and wherever it is lower, the vacancy costs less by as much.", "Only the neutral defect was calculated, though in a crystal with a gap a charged one may cost less.", "The remaining notes are on the crystal's structure and ground state.", "r²SCAN can choose the wrong magnetic order, or give one to a crystal that really has none."], "caution": "Some of these results are doubtful; see the notes after them.", "structure": {"cell": {"a": 14.896, "c": 7.981}, "sites": [["Cu", "18f", 0.0098, 0.4101, 0.4479], ["Ge", "18f", 0.0412, 0.8207, 0.5356], ["O", "18f", 0.0104, 0.7073, 0.4226], ["O", "18f", 0.0469, 0.5474, 0.3734], ["O", "18f", 0.0732, 0.1826, 0.4002]], "relaxed_in": "r²SCAN", "starting_structure": "a calculated one from the Materials Cloud three-dimensional crystals database, as copied in the data set Massive Atomic Diversity"}, "values": {"formation_energy_with_its_atom_put_in_its_element_eV": 8.96, "the_same_with_no_atom_moved_eV": 11.32, "element_as": "Ge (space group Fd-3m)", "change_of_net_moment_muB": null}, "ground_state": {"method": "r²SCAN", "program": "dft", "energy_above_hull_meV_per_atom": 53, "magnetic_order": "antiferromagnetic"}, "notes_on_the_results": {"notes": ["Relaxing moves the nearest atoms: 4 O by between 0.17 Å inwards and 0.30 Å outwards. That counts only the distance from the site, and the whole move is up to 0.91 Å. One Cu atom moves into the empty site and leaves its own, so the defect is an antisite beside a vacancy of Cu. The distances that shorten by 0.4 Å or more, to under 3.6 Å, are 1 Cu–O from 3.81 to 1.82 Å, 1 Cu–O from 4.70 to 1.85 Å, 1 Cu–O from 3.79 to 2.06 Å, 1 Cu–Ge from 5.20 to 3.12 Å, 1 Cu–Ge from 5.38 to 3.22 Å, 1 Cu–Cu from 5.64 to 3.45 Å and 2 more, which may include new bonds.", "It has a net moment of 2.00 μB. A state with another net moment lies 0.26 eV higher in a single point, but might come as low if it kept that moment as it relaxed, so its moment is unsure. The crystal's gap in r²SCAN is 1.76 eV, and the vacancy leaves 8.0 empty states in it, about 1.0 eV above the valence band (from 0.5 to 1.4 eV in this cell). Further empty levels lie down to about 0.2 eV under the conduction band, and its filled levels lie up to about 0.3 eV above the valence band.", "Many real oxides, nitrides and halides trap a hole on one or two anions beside a cation's vacancy, and a functional without exact exchange tends to spread it. So such a vacancy's empty levels may lie much deeper in the gap, and nothing here shows that it is a shallow acceptor.", "A learned potential (PET-OMat) gave DFT its first guess. It also pushed the atoms around this vacancy to look for other minima, and the lowest that it reached in that way led DFT to a higher form. Six further starting structures for DFT had a new bond or two between the vacancy's anions. Those gave no clearly lower form. The potential also relaxed nearby atoms of other elements into the empty site. Only its lowest result was a further starting structure for DFT, with one Cu moved in from 3.2 Å away. That led to the lowest form. No run began with a new bond between the anions around the site that the Cu left, which might lower the form with the moved Cu. A form with the site still empty could persist behind a barrier, which wasn't calculated. Such a search can miss a still lower form. Also relaxed: the same site from a pushed guess, 1.14 eV higher (its largest move is O's 0.91 Å, its shortest new contact is O–O at 1.50 Å and its highest filled level lies about 0.4 eV above the valence band); the same site from a starting structure with bonded anions, 1.17 eV higher (its largest move is O's 1.92 Å, its shortest new contact is O–O at 1.37 Å and its highest filled level lies about 0.6 eV above the valence band); the same site from the undistorted crystal, 1.49 eV higher (its largest move is O's 0.48 Å and its highest filled level lies about 0.4 eV above the valence band); the same site from its first guess, 1.53 eV higher; the same site from a starting structure with bonded anions, 2.52 eV higher. Part of that comparison is only on the relaxation's coarser k-points.", "The remaining notes are on the crystal's structure and ground state.", "Another structure of this formula, a measured one (COD 1539510) in space group Pmma, lies 17 meV per atom below the crystal.", "Without a U, the gap in r²SCAN of a compound with moments on an open d shell can be several times too narrow."]}, "run_times": {"this_property": ["The learned potential PET-OMat, relaxations of a supercell with a vacancy (59 atoms, 1 defect position): 2.2 min on 16 vCPUs (AMD EPYC).", "r²SCAN relaxation in a fixed cell, 5 runs (59 atoms, 2×2×2 k-mesh, spin-polarised): from 17 min to 28 min (both of those: 10 steps) on 16 vCPUs (AMD EPYC), summing to 1.8 h.", "r²SCAN single point, 4 runs (spin-polarised): from 23 s (60 atoms, 3×3×3 k-mesh) to 5.6 min (59 atoms, 3×3×3 k-mesh) on 16 vCPUs, summing to 8.7 min.", "r²SCAN single point (59 atoms, 2×2×2 k-mesh, spin-polarised): 85 s on 32 vCPUs (AMD EPYC).", "r²SCAN single point, 3 runs (59 atoms, 2×2×2 k-mesh, spin-polarised): 5.7 to 7.5 min each on 4 vCPUs (Intel Xeon), summing to 20 min.", "r²SCAN relaxation in a fixed cell, 7 runs (2×2×2 k-mesh, spin-polarised): from 99 s (59 atoms, 2 steps) to 6.1 min (60 atoms, 6 steps) on 16 vCPUs, summing to 25 min.", "r²SCAN single point (59 atoms, 2×2×2 k-mesh, spin-polarised): 2.7 min on 16 vCPUs (AMD EPYC).", "Together these used 42 vCPU-hours.", "Its runs, timed or not, include those on the perfect crystal, but not any shared ones behind its element's energy.", "Besides those, the learned potential PET-OMat, relaxations with an atom of another element moved into the empty site: 5 min on 16 vCPUs (AMD EPYC), for 64 vacancies at once."]}}